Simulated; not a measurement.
{"formula": "Cs2HgSe2", "space_group": "Pbam", "property": "the gap's shift by zero-point motion and by warming, and its slope", "method": {"name": "the gap with temperature, starting from the crystal as relaxed in r²SCAN+rVV10", "program": "VASP 6.6.1; our DFT code; the learned potential PET-OMAD; the learned potential PET-MAD", "settings": {"functional": "r2SCAN"}, "run_in": "r²SCAN", "by_quantity": ["band gap: r²SCAN+rVV10's gap plus its shift to 300 K, by r²SCAN's harmonic phonons, and in part a learned potential's expansion of a structure that it relaxed and DFT didn't", "slope of the gap with temperature, zero-point shift of the gap: r²SCAN's harmonic phonons, and in part a learned potential's expansion of a structure that it relaxed and DFT didn't"], "in_general": "Second-order perturbation theory (Allen, Heine and Cardona, non-adiabatic) shifts the ground state's band edges by PBEsol's or r²SCAN's harmonic phonons, corrected for long polar waves. Thermal expansion comes from a learned potential, which relaxes the crystal itself, and its effect from the ground state's method. Anharmonicity, spin–orbit coupling and excitons are omitted. PBE's zero-point shifts mostly lie within 25% of measured ones (Miglio and others, 2020), and slopes are usually too gentle. A run that names no functional takes r²SCAN where the tool allows that for the crystal, and otherwise PBEsol. In our tests on 15 crystals, r²SCAN's zero-point shifts were 40% over measured ones at the median. PBEsol's shifts are ABINIT's or Quantum ESPRESSO 7.5's, with our own pseudopotentials. r²SCAN's are VASP's, from displaced supercells. Our scripts join the sums and work out α, the expansion, supercells' force constants and, outside ABINIT, the longest waves."}, "caution": "Some of these results are doubtful; see the notes after them.", "structure": {"cell": {"a": 8.221, "b": 10.265, "c": 4.734}, "sites": [["Cs", "4g", 0.1057, 0.3314, 0], ["Hg", "2b", 0, 0, 0.5], ["Se", "4h", 0.2282, 0.5933, 0.5]], "relaxed_in": "r²SCAN+rVV10", "starting_structure": "a measured one from the Crystallography Open Database"}, "values": {"zero-point_shift_of_the_gap_with_r²SCAN's_phonons_in_meV": -153, "shift_of_the_gap_at_300_K_from_the_static_crystal's_with_r²SCAN's_phonons_in_meV": -466, "change_of_the_gap_with_temperature_near_300_K_with_r²SCAN's_phonons_in_meV/K": -1.296, "change_of_the_gap_with_temperature_near_300_K_at_a_fixed_lattice_with_r²SCAN's_phonons_in_meV/K": -1.314, "zero-point_shift_of_the_gap_at_a_fixed_lattice_with_r²SCAN's_phonons_in_meV": -154, "shift_of_the_gap_at_300_K_at_a_fixed_lattice_with_r²SCAN's_phonons_in_meV": -477, "band_gap_at_300_K_with_r²SCAN's_phonons_in_eV": 1.79, "Fröhlich_coupling_α_of_the_more_strongly_coupled_carrier_with_r²SCAN's_phonons": 7.3}, "notes_on_the_results": {"notes": ["The gap with temperature, by the non-adiabatic theory of Allen, Heine and Cardona in VASP, with r²SCAN's electrons and harmonic phonons in the ground state's own cell. Between the ground state's band edges this calculation has a gap of 2.28 eV.", "At a fixed lattice, zero-point motion moves the valence edge (at a point near k = (0.35, 0, 0)) by +81 meV and the conduction edge (at Γ) by −72, and so the gap by −154. At 300 K these are +227, −249 and −477 meV.", "For comparison, the long-range field of polar phonons alone would bind a hole by 90 meV (α = 7.3, with ⟨√m⟩² = 4.1 electron masses), and an electron by 33 meV (α = 2.7, with ⟨√m⟩² = 0.53 electron masses). That is Fröhlich's αħω, with ε∞ = 3.9, ε₀ = 6.6 and a mean polar phonon of 12 meV. The Born charges and ε∞ are by perturbation theory in our DFT code, with r²SCAN.", "The phonons' mean energy is 10 meV. The atoms' root mean square displacements along one axis at 0 and 300 K are, in pm: Se 5.5 and 18.0; Cs 5.2 and 17.9; Hg 4.7 and 18.3.", "The thermal expansion is by the quasi-harmonic approximation to first order, in the learned potential PET-OMAD, on a structure that the potential relaxed and DFT didn't. Put on the ground state's own cell, it changes the volume by +0.44% at 0 K and +3.15% at 300 K, by which temperature it has changed a by +0.17%, b by +1.18% and c by +1.77%. In r²SCAN+rVV10 that moves the gap by +1 and +11 meV, with a slope of +0.018 meV/K near 300 K. A second learned potential, PET-MAD, gives its own expansion, likewise of a structure that it relaxed, by which the gap in r²SCAN+rVV10 moves by −1 and +2 meV, with a slope of −0.004 meV/K. Such potentials' expansions are typically 10 to 20% off measurement, and they often err on which axis expands more.", "In all, the gap lies −153 meV from the static crystal's at 0 K, and −466 meV at 300 K. Near 300 K it changes by −1.296 meV/K: −1.314 by vibrations and +0.018 by expansion. With r²SCAN+rVV10's static gap of 2.26 eV, that leaves 1.79 eV at 300 K.", "The phonons were calculated in one supercell, of 80 atoms and with one wave vector for its electrons, and interpolated to a mesh of 10×8×16, with a correction for longer polar waves. Halving that mesh moves the shifts at 0 and 300 K by 28 and 11 meV, and the slope by 0.16 meV/K. A hole couples so strongly that it may well trap itself, which this theory leaves out. The sum's broadening, of 20 meV, makes the polar phonons' part of the slope a tenth or two too steep. Hg moves so far that anharmonicity, which is left out, probably matters at 300 K. Spin–orbit coupling is left out, which with Hg can change an edge and its shift."], "on_the_method": {"caveats": ["A hole couples so strongly that it may well trap itself, which this theory leaves out.", "Hg moves so far that anharmonicity, which is left out, probably matters at 300 K.", "A second learned potential, PET-MAD, gives its own expansion, likewise of a structure that it relaxed, by which the gap in r²SCAN+rVV10 moves by −1 and +2 meV, with a slope of −0.004 meV/K. Such potentials' expansions are typically 10 to 20% off measurement, and they often err on which axis expands more."]}}, "run_times": {"this_calculation": ["Our DFT code, r²SCAN single point (10 atoms, 40 k-points): 9 s on 4 vCPUs (AMD EPYC).", "Our DFT code, r²SCAN DFPT permittivity and Born charges with their ground state (10 atoms, 40 k-points, further k-points of its own for the field's response): 29 s on 16 vCPUs (Intel Xeon).", "The learned potential PET-OMAD, relaxation, and quasi-harmonic phonons in supercells (10-atom unit cell): 63 s on 4 vCPUs (AMD EPYC).", "Our DFT code, r²SCAN+rVV10 single point, 7 runs (10 atoms, 96 k-points): 13 to 15 s each on 4 vCPUs (AMD EPYC), summing to 98 s.", "Our DFT code, r²SCAN+rVV10 single point with band energies, 7 runs (10 atoms): from 6 s to 11 s (both of those: 45 k-points, bands at 54 k-points) on 16 vCPUs, summing to 63 s.", "Our DFT code, r²SCAN+rVV10 single point with band energies, 3 runs (10 atoms, 45 k-points): from 9 s (bands at 22 k-points) to 12 s (bands at 20 k-points) on 4 vCPUs (AMD EPYC), summing to 30 s.", "The learned potential PET-MAD, relaxation, and quasi-harmonic phonons in supercells (10-atom unit cell): 82 s on 4 vCPUs (AMD EPYC)."]}}